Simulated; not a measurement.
{"formula": "Ti4Ru3Pt", "space_group": "Pmmm", "property": "plasma frequency and Fermi velocity", "method": {"name": "r²SCAN", "program": "The DFT code and BoltzTraP2 26.3.1", "known_error": "In our tests on 28 metals, its plasma frequencies missed the measured ones by 13% in the median and were mostly too high, most of all in the magnets Fe and FeSn, at 1.7 and 2.6 times the measured."}, "notes": ["BoltzTraP2 interpolated the bands from 5208 irreducible k-points. The sums over the Fermi surface are at 300 K, without spin–orbit coupling. The plasma frequency is Drude's, unscreened. All electrons are taken to have one mean free path λ, which isn't calculated. Correlations that make electrons heavier are left out."], "structure": {"cell": {"a": 3.129, "b": 4.347, "c": 8.643}, "sites": [["Ti", "1a", 0, 0, 0], ["Ti", "1c", 0, 0, 0.5], ["Ti", "2r", 0, 0.5, 0.2423], ["Ru", "1f", 0.5, 0.5, 0], ["Ru", "2s", 0.5, 0, 0.2515], ["Pt", "1h", 0.5, 0.5, 0.5]], "relaxed_in": "r²SCAN", "starting_structure": "a calculated one from the Alexandria database"}, "values": {"plasma_frequency_eV": 3.93, "rms_fermi_velocity_1e5_m_per_s": 3.21, "resistivity_times_mean_free_path_1e-16_ohm_m2": 11.6, "lowest_plasma_frequency_eV": 3.12, "highest_plasma_frequency_eV": 4.46, "resistivity_times_mean_free_path_along_best_axis_1e-16_ohm_m2": 9.47, "resistivity_times_mean_free_path_along_worst_axis_1e-16_ohm_m2": 16.8}, "ground_state": {"method": "r²SCAN", "program": "dft", "energy_above_hull_meV_per_atom": 67, "magnetic_order": "none"}, "notes_on_the_results": {"notes": ["The plasma frequency is 4.46 eV along a, 4.09 along b and 3.12 along c, with a root mean square of 3.93. On their own k-mesh, these sums have 0.84 states per eV and atom at the Fermi level.", "The resistivity times λ is 9.47 × 10⁻¹⁶ Ω m² along a, 10.8 along b and 16.8 along c, with a harmonic mean of 11.6."]}, "run_times": {"this_property": ["r²SCAN single point with band energies (8 atoms, 378 k-points, bands at 120 k-points): 29 s on 4 vCPUs (AMD EPYC).", "r²SCAN single point with band energies, 13 runs (8 atoms, 378 k-points): from 7 s (bands at 320 k-points) to 20 s (bands at 1,041 k-points) on 16 vCPUs, summing to 3.2 min.", "BoltzTraP2, band interpolation and Boltzmann transport, 4 runs (8 atoms): from 5 s (10 bands, 120 irreducible k-points) to 22 s (11 bands, 1,980 irreducible k-points) on 4 vCPUs (AMD EPYC), summing to 39 s.", "BoltzTraP2, band interpolation and Boltzmann transport (8 atoms, 11 bands, 5,208 irreducible k-points): 1.8 min on 32 vCPUs (AMD EPYC).", "Together these used 1.9 vCPU-hours."]}}